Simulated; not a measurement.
{"formula": "CuNb2O6", "space_group": "P2_1/c", "property": "surface energy and band edges", "of": {"face": "(0 1 1)", "termination": "O, with O at 0.35 Å and O at 0.45 Å beneath it as cut"}, "method": {"name": "r²SCAN on a slab, with HSE06 for the band edges that are marked so", "program": "dft", "known_error": "Magnets with a gap are untested, and on ten faces of other crystals ionisation energies were on average 0.8 eV too low in r²SCAN and 0.4 eV off in HSE06, and up to 1.7 and 1.1 too low."}, "notes": ["The slab was started in the crystal's magnetic order, and no other was tried at the face.", "The band edges are the crystal's own, and leave out the face's states in the gap.", "The moments are sizes, for each element's outermost atoms, however deep those lie. Each is within a sphere whose radius is about 0.4 of its atom's shortest bond, so a change in that bond at the face changes the value by that alone.", "The cut parts a slightly buckled plane of atoms, and a face that ends in the whole plane can have very different values.", "The cut breaks 10.4 Cu–O (2.00 to 2.36 Å) and 5.2 Nb–O (1.94 to 1.97 Å) bonds per nm², for the two new faces together.", "The slab's atoms weren't shaken in DFT, so any distortion that orders the orbitals at the face may have been missed. In our tests with a U on six faces whose ions have a choice of orbitals, shaking lowered two surface energies, by 12 and 23%.", "The slab is bare and stoichiometric. A learned potential (PET-OMat) chose its cut and starting positions, from which r²SCAN relaxed it, with its middle held. A reconstruction may have been missed.", "The remaining notes are on the crystal's structure and ground state.", "r²SCAN can choose the wrong magnetic order, or give one to a crystal that really has none."], "caution": "Some of these results are doubtful; see the notes after them.", "structure": {"cell": {"a": 4.999, "b": 14.221, "c": 5.786, "beta": 92.35}, "sites": [["Cu", "4e", 0.2497, 0.0023, 0.1537], ["Nb", "4e", 0.2372, 0.6584, 0.2084], ["Nb", "4e", 0.2707, 0.1623, 0.6517], ["O", "4e", 0.0511, 0.5987, 0.9321], ["O", "4e", 0.073, 0.5773, 0.4068], ["O", "4e", 0.0978, 0.246, 0.3452], ["O", "4e", 0.4012, 0.7449, 0.9133], ["O", "4e", 0.4443, 0.0789, 0.8397], ["O", "4e", 0.4363, 0.0967, 0.3562]], "relaxed_in": "r²SCAN", "starting_structure": "a measured one from the Crystallography Open Database", "slab": {"atoms": 216, "thickness_A": 16.1, "surface_cell": {"a": 10.0, "b": 15.35, "gamma": 89.1}}}, "values": {"surface_energy_J_per_m2": 1.01, "ionisation_energy_eV": 6.45, "electron_affinity_eV": 5.18, "ionisation_energy_hse06_eV": 7.71, "electron_affinity_hse06_eV": 4.05, "gap_at_face_eV": 0.93, "empty_surface_states_below_conduction_bottom_eV": 0.33, "tensile_surface_stress_averaged_over_directions_N_per_m": -0.7, "outer_atoms_move_out_from_slab_middle_A": {"O": -0.05}, "moment_within_spheres_of_topmost_atoms_μB": {"Cu": 0.65}, "their_moment_within_spheres_in_the_crystal_μB": {"Cu": 0.69}}, "ground_state": {"method": "r²SCAN", "program": "dft", "energy_above_hull_meV_per_atom": 2, "magnetic_order": "antiferromagnetic"}, "notes_on_the_results": {"notes": ["The surface stress isn't converged with thickness: a thinner slab gives -1.1 N/m.", "Another cut of this face gives 1.0 J/m².", "The remaining notes are on the crystal's structure and ground state.", "Without a U, the gap in r²SCAN of a compound with moments on an open d shell can be several times too narrow."]}, "run_times": {"this_property": ["The learned potential PET-OMat, first guess at the structure, which DFT may not use (72 atoms): 15 s on 4 vCPUs (AMD EPYC).", "The learned potential PET-OMat, screening and relaxations of candidate slabs, 5 runs: from 9 s (at most 96 atoms) to 9.9 min (at most 200 atoms, 4 faces) on 16 vCPUs, summing to 23 min.", "r²SCAN relaxation in a fixed cell, 10 runs (spin-polarised, cell with vacuum): from 1.7 min (72 atoms, 6 k-points, 9 steps) to 13 min (216 atoms, 6 k-points, 9 steps) on 16 vCPUs (AMD EPYC), summing to 57 min.", "r²SCAN single point, 19 runs (spin-polarised): from 26 s (72 atoms, 6 k-points, cell with vacuum) to 6.3 min (216 atoms, 6 k-points, cell with vacuum) on 16 vCPUs (AMD EPYC), summing to 44 min.", "r²SCAN single point with band energies, 6 runs (spin-polarised): from 20 s (72 atoms, 12 k-points, bands at 1 k-point) to 12 min (216 atoms, 6 k-points, bands at 14 k-points, cell with vacuum) on 16 vCPUs (AMD EPYC), summing to 44 min.", "HSE06 single point with band energies (72 atoms, 6 k-points, bands at 2 k-points, spin-polarised): 86 s on 32 vCPUs (AMD EPYC).", "HSE06 single point, 3 runs (spin-polarised, cell with vacuum): from 5.8 min (72 atoms, 6 k-points) to 26 min (144 atoms, 4 k-points) on 16 vCPUs (AMD EPYC), summing to 40 min.", "HSE06 single point, 2 runs (144 atoms, 4 k-points, spin-polarised, cell with vacuum): 9.7 to 21 min each on 32 vCPUs.", "Together these used 72 vCPU-hours.", "These runs were for 5 cuts of its faces together."]}}